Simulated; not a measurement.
{"formula": "Zn3WN4", "space_group": "I-42m", "property": "Pockels effect", "method": {"name": "r²SCAN perturbation theory for χ⁽²⁾, the Raman tensors, the Born charges and the vibrations at Γ, in a clamped cell at 0 K and at low optical frequency", "program": "The DFT code, with our own scripts for combining those by Veithen, Gonze and Ghosez's formula", "known_error": "In our tests on ten bulk crystals with gaps over 1.5 eV in r²SCAN, a main entry was typically 16% from the measured one and 0.6 to 1.3 times it, but three or four times off against films of AlN and GaN, and other entries were rougher."}, "notes": ["r is in Voigt's notation, with x, y and z along a, b and c. Symmetry gives the entries that aren't listed, and all change sign in the inverted crystal.", "Each largest value is over all polarisations of the light and directions of the field. The field's sense, which isn't given, is the one that makes r positive, and its parts' signs follow that.", "A field E changes the refractive index n by −n³rE/2.", "The values leave out spin–orbit coupling.", "The remaining notes are on the crystal's structure and ground state.", "The gap in r²SCAN is typically 20 to 30% too narrow, by our tests."], "caution": "The crystal's structure or ground state is in some doubt; see the notes after the results.", "values": {"largest_r_pm_per_V": 3.21, "largest_n3r_pm_per_V": 52.8, "largest_n3r_over_the_permittivity_along_the_field_pm_per_V": 4.18, "of_the_largest_r": {"light_polarised": "at θ = 53° from z and φ = 45° from x", "field": "at θ = 58° from z and φ = 45° from x", "electrons_part_pm_per_V": 2.46, "ions_part_pm_per_V": 0.75, "clamped_permittivity_along_the_field": 12.6, "vibrations_that_give_most": [{"frequency_cm-1": 212, "part_pm_per_V": 0.28, "kinetic_energy": "81% on Zn and 16% on W"}, {"frequency_cm-1": 173, "part_pm_per_V": 0.15, "kinetic_energy": "74% on Zn and 22% on W"}, {"frequency_cm-1": 702, "part_pm_per_V": 0.15, "kinetic_energy": "91% on N"}]}, "r_pm_per_V": {"r41": 2.83, "r63": 2.67}, "electrons_parts_pm_per_V": {"r41": 2.13, "r63": 2.15}, "ions_parts_pm_per_V": {"r41": 0.7, "r63": 0.52}, "refractive_indices_for_light_polarised": {"across c": 2.538, "along c": 2.552}}, "structure": {"cell": {"a": 4.615, "c": 9.114}, "sites": [["Zn", "2a", 0, 0, 0], ["Zn", "4d", 0, 0.5, 0.25], ["W", "2b", 0, 0, 0.5], ["N", "8i", 0.2341, 0.2341, 0.3813]], "relaxed_in": "r²SCAN", "starting_structure": "a calculated one from the Alexandria database"}, "ground_state": {"method": "r²SCAN", "program": "dft", "energy_above_hull_meV_per_atom": 11, "magnetic_order": "none"}, "notes_on_the_results": {"notes": ["The electrons' response keeps r²SCAN's own gap, which is about 2.5 eV on its k-mesh, though a mesh can miss the band edges. The cell is clamped, as above its acoustic resonances, so the part that a piezoelectric strain adds is left out.", "The product n³r is largest for about the same light and field as r.", "The ratio of n³r to the clamped permittivity along the field is largest for about the same light and field as r.", "The remaining notes are on the crystal's structure and ground state.", "The crystal lies 11 meV per atom above another structure of this formula, one from the Materials Project in space group Pmn2_1."]}, "run_times": {"this_property": ["r²SCAN DFPT Raman tensors and χ⁽²⁾ with their ground state (8 atoms, 5×5×5 k-mesh, further k-points of its own for the field's response): 30 s on 16 vCPUs (AMD EPYC).", "r²SCAN DFPT Γ-point phonons, permittivity and Born charges with their ground state (8 atoms, 147 k-points, further k-points of its own for the field's response): 14 s on 16 vCPUs (AMD EPYC).", "Together these used 12 vCPU-minutes."]}}